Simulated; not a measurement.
{"what": "The least recoil energy that knocks F off a surface, as in sputtering and in the ion step of plasma atomic layer etching", "surface": "bare Al(110), then modified (added F: 8 in the cell, or 8.9 per nm²)", "kick": "It's given to the F atom, along the outward normal.", "series": "Other records change the material, its ending, the modifier, its coverage, the kicked atoms or the angle.", "method": "Born–Oppenheimer molecular dynamics in plane-wave PAW DFT, with r²SCAN in VASP, a cutoff of 400 eV and no dipole correction. It has a shifted 2×2 mesh, Gaussian smearing of 0.2 eV, whose free energy it follows, and the PAW files Al and F.", "search": "The kicked atoms are given one common velocity, and the rest start still, at 0 K. Velocity Verlet moves them on VASP's forces, with no thermostat and a time step that keeps each move under about 0.1 Å. As bonds stretch, the electrons are solved again from spin-polarised starts, and a lower state is taken. A trial near the threshold then goes back to about where that state became the lower. The energy that it still gains is added to the outward motion of the kicked atoms and their ligands. A trial ends once the leading atom has turned back, or has come clear, with whatever it carries, by 2.5 Å more than the covalent radii's sum and at least 4 Å, or by 0.8 Å less once it's over the whole slab and pulled by under 0.2 eV/Å. One that does neither in 1.6 ps or 700 steps, or that nears the slab's next image, counts as not leaving. One that is clear counts as leaving if it has energy to spare. That is its kinetic energy along the normal, less the binding that remains and the numerical drift of the total energy, of which a hot molecule, or one with atoms that weren't kicked, is charged only its rise's share. The binding comes from the slab and the fragment calculated apart, each neutral and as it stands. Kicks are tried until one that takes it off and one that doesn't lie within 6%. That assumes that a stronger kick never does less, which can fail where the atom runs into others or can take them with it. Where that seemed likely, a weaker kick was tried too.", "limits": "This is one site and one direction, and counts only the first flight. What leaves is taken to be neutral, and the electrons stay in their lowest state that was found. Their total spin is free to change, which a real flight may be too quick for, and would then cost more. There are no vibrations, which would spread the threshold, and no spin–orbit coupling, which would lower it for a heavy open-shell atom. It isn't the ion energy at which sputtering begins, since an ion passes on only part of its energy, and that has to be turned outwards.", "check_against_measurements": "Three thresholds in r²SCAN were checked against electron-beam damage. A threshold's largest part is the energy to free an atom, which was checked by 24 elements' cohesive energies, without zero-point or spin–orbit terms. In r²SCAN those are a mean of 0.36 eV (6%) off, and the differences between elements 0.51 eV (25%), of which 94% have the right sign. The three thresholds meet the marks that were set beforehand, but those differences miss theirs, of 20%, so a comparison between elemental solids is rough. Its bonds to other elements weren't checked.", "slab": "Al₆₄F₈, over 90 Å². The slab was cut from the bulk crystal, with 8 atomic layers. The lowest 3 are held at the bulk's places. The modified layer is the lowest, in r²SCAN+rVV10 in our DFT code, of those that learned potentials proposed after 11,234 trial structures. A plasma leaves a layer that is less ordered, and often thicker. Its lattice is r²SCAN+rVV10's, from our DFT code. Its free atoms were relaxed in r²SCAN in VASP, to a largest force of 0.03 eV/Å.", "threshold_in_r²SCAN": {"eV": 8.36, "between_eV": [8.049, 8.492], "found": "where the spare energy vanishes, by interpolation", "the_F_leaves_just_above_it_as": "F", "ratio_to_the_frozen_removal_energy": 1.18}, "the_kicked_atoms": {"about": "In r²SCAN, before the kick. Bonds are judged by distance, up to 1.25 times the covalent radii's sum, but none is counted between a compound's cations, and only one for an H on a non-metal. Bader's charges scatter by about 0.1 e between like atoms.", "kicked_mass_Da": 19.0, "depth_of_the_F_under_the_highest_atom_Å": 0.0, "bonds_to_the_rest_Å": {"F–Al": [1.64]}, "Bader_charges_e": {"the_kicked_F": -0.83, "mean_of_the_atoms_that_hold_it": {"Al": 2.53}}}, "frozen_removal_energy": {"about": "The energy to take the kicked atoms far away with every atom frozen, theirs and the slab's, as single points on the r²SCAN structure. The slab and the free atoms are each neutral, and each the lowest that a few starting spins led to. The other methods start from r²SCAN's electronic states, and only rVV10 has long-range dispersion. Nothing relaxes, so it's more than a desorption energy.", "eV": {"r²SCAN": 7.12, "r²SCAN+rVV10": 7.14, "PBEsol": 7.32, "RPBE": 6.82}, "the_methods": "agree that it costs energy", "spread_eV": 0.5, "spread_%_of_r²SCAN's": 7.1, "moments_in_r²SCAN_μB": {"free F": 1, "the slab that is left": 0.9}, "note": "The slab that is left has 0.8 μB in PBEsol and 0.9 μB in RPBE."}, "trials_in_r²SCAN": [{"kick_eV": 8.049, "outcome": "F comes clear, but would fall back", "after_fs": 69, "steps_calculated": 50, "highest_rise_Å": 3.02, "kinetic_energy_along_the_normal_eV": 0.52, "binding_that_remains_eV": 0.84, "spare_eV": -0.42, "gained_by_changes_of_spin_state_eV": 0.01, "drift_of_the_total_energy_%_of_the_kick": 1.1}, {"kick_eV": 8.492, "outcome": "F leaves", "after_fs": 68, "steps_calculated": 51, "highest_rise_Å": 3.34, "kinetic_energy_along_the_normal_eV": 0.99, "binding_that_remains_eV": 0.79, "spare_eV": 0.18, "gained_by_changes_of_spin_state_eV": 0.02, "drift_of_the_total_energy_%_of_the_kick": 0.2}, {"kick_eV": 10.26, "outcome": "F leaves", "after_fs": 42, "steps_calculated": 44, "highest_rise_Å": 3.0, "kinetic_energy_along_the_normal_eV": 3.2, "binding_that_remains_eV": 0.79, "spare_eV": 2.34, "gained_by_changes_of_spin_state_eV": 0.01, "drift_of_the_total_energy_%_of_the_kick": 0.7}], "the_slowest_flight_that_left": {"about": "In r²SCAN, after the kick of 8.492 eV. The rise, the kinetic energy and the pull are along the normal, for the centre of mass of the kicked atoms with any ligands that hung on them, less any that have broken away. Their moment is that within the PAW spheres, which hold only part of it.", "columns": ["fs", "rise_Å", "kinetic_energy_eV", "the_cell's_potential_energy_eV", "pull_back_eV_per_Å", "moment_μB"], "rows": [[6.02, 0.54, 6.77, 1.67, 4.42, 0.0], [13.06, 1.06, 4.54, 3.6, 3.83, 0.0], [20.13, 1.5, 3.05, 4.86, 3.01, 0.0], [30.59, 2.01, 1.9, 5.99, 1.58, 0.38], [43.24, 2.52, 1.32, 6.59, 0.75, 0.47], [57.59, 3.01, 1.08, 6.6, 0.26, 0.52]], "hardest_pull_eV_per_Å": 4.55, "at_a_rise_of_Å": 0.62, "as_F_comes_clear": {"angle_from_the_normal_deg": 24, "kinetic_energy_of_its_sideways_motion_eV": 0.2, "kinetic_energy_of_the_slab_eV": 0.63, "largest_move_of_an_atom_of_the_slab_Å": 0.48}}, "least_energy_of_a_particle_that_could_give_the_kick": {"about": "By the kinematics of one elastic head-on collision, from the r²SCAN threshold. They hold only for one direct hit from behind the atom, as by an electron that has crossed a thin foil, and aren't thresholds for a plasma's ions.", "an_ion_eV": {"He": 14.5, "Ne": 8.37, "Ar": 9.57, "Kr": 13.9, "Xe": 18.9}, "an_electron_keV": 67.9}, "tests_of_the_method": {"The frozen removal energy in r²SCAN on a shifted 3×4 mesh": {"eV": 7.09, "difference_eV": -0.03, "difference_%": -0.4}}, "structure": {"about": "In Å, with atoms counted from 0.", "cell": [[11.281, 0.0, 0.0], [0.0, 7.977, 0.0], [0.0, 0.0, 28.1]], "symbols": ["Al", "Al", "Al", "Al", "Al", "Al", "Al", "Al", "Al", "Al", "Al", "Al", "Al", "Al", "Al", "Al", "Al", "Al", "Al", "Al", "Al", "Al", "Al", "Al", "Al", "Al", "Al", "Al", "Al", "Al", "Al", "Al", "Al", "Al", "Al", "Al", "Al", "Al", "Al", "Al", "Al", "Al", "Al", "Al", "F", "Al", "Al", "Al", "Al", "Al", "Al", "Al", "Al", "Al", "Al", "Al", "Al", "Al", "Al", "Al", "Al", "Al", "Al", "Al", "Al", "F", "F", "F", "F", "F", "F", "F"], "positions": [[1.41, 1.994, 2.0], [1.41, 5.983, 2.0], [4.23, 1.994, 2.0], [4.23, 5.983, 2.0], [7.051, 1.994, 2.0], [7.051, 5.983, 2.0], [9.871, 1.994, 2.0], [9.871, 5.983, 2.0], [2.82, 3.988, 3.41], [2.82, 0.0, 3.41], [5.64, 3.988, 3.41], [5.64, 0.0, 3.41], [8.461, 3.988, 3.41], [8.461, 0.0, 3.41], [0.0, 3.988, 3.41], [0.0, 0.0, 3.41], [4.23, 5.983, 4.82], [4.23, 1.994, 4.82], [7.051, 5.983, 4.82], [7.051, 1.994, 4.82], [9.871, 5.983, 4.82], [9.871, 1.994, 4.82], [1.41, 5.983, 4.82], [1.41, 1.994, 4.82], [5.645, 0.001, 6.266], [8.454, 0.0, 6.25], [-0.003, 0.003, 6.232], [2.824, 0.003, 6.25], [7.038, 1.996, 7.754], [9.866, 1.996, 7.718], [1.411, 1.995, 7.699], [4.245, 1.996, 7.743], [8.43, 3.983, 9.148], [0.003, 3.973, 9.094], [2.844, 3.972, 9.121], [5.642, 3.985, 9.183], [9.875, 5.984, 10.55], [1.393, 5.983, 10.575], [4.261, 5.983, 10.639], [7.034, 5.984, 10.681], [-0.057, -0.057, 11.917], [1.514, 0.551, 14.794], [2.847, -0.061, 11.87], [8.472, -0.005, 11.878], [0.277, -0.2, 13.721], [5.645, 3.99, 6.266], [8.454, 3.991, 6.25], [-0.003, 3.987, 6.232], [2.824, 3.988, 6.25], [7.04, 5.984, 7.756], [9.872, 5.984, 7.714], [1.411, 5.985, 7.695], [4.239, 5.984, 7.745], [8.43, 7.986, 9.148], [0.003, 7.995, 9.095], [2.844, 7.996, 9.122], [5.642, 7.984, 9.183], [9.902, 9.972, 10.604], [1.402, 9.97, 10.724], [4.228, 9.971, 10.69], [7.034, 9.973, 10.696], [-0.056, 4.045, 11.916], [1.513, 3.416, 14.791], [2.847, 4.049, 11.868], [8.472, 3.998, 11.878], [1.501, 4.207, 16.222], [2.754, 4.126, 13.69], [0.276, 4.173, 13.721], [0.388, 1.983, 14.849], [2.755, -0.156, 13.691], [2.633, 1.984, 14.903], [1.502, -0.255, 16.215]], "held_atoms": [0, 1, 2, 3, 4, 5, 6, 7, 8, 9, 10, 11, 12, 13, 14, 15, 16, 17, 18, 19, 20, 21, 22, 23], "kicked_atoms": [65], "direction_of_the_kick": [0, 0, 1], "moves_of_over_0.2_Å_by_the_end_of_the_trial_at_8.492_eV": {"Al 61": [0.06, 0.01, 0.3], "Al 62": [-0.01, 0.11, 0.47], "Al 63": [-0.05, 0.0, 0.33], "F 65": [0.01, -0.78, 3.34], "F 66": [-0.05, 0.07, 0.25], "F 67": [-0.01, 0.08, 0.31], "F 68": [-0.03, 0.03, 0.29], "F 70": [0.02, 0.04, 0.33]}}, "run_times": ["r²SCAN relaxation in VASP (72 atoms): 1,061 s on 32 vCPUs (Intel Xeon).", "single point in VASP (r²SCAN), 7 runs (71 to 72 atoms): 159 to 2,196 s each on 32 vCPUs (AMD EPYC, Intel Xeon).", "single points of a free atom or molecule in VASP, in several spin states (r²SCAN) (1 atoms): 45 s on 16 vCPUs (AMD EPYC).", "a leg of a r²SCAN trajectory in VASP, 5 runs (72 atoms): 1,318 to 7,107 s each on 32 vCPUs (AMD EPYC).", "single points in VASP (r²SCAN, r²SCAN+rVV10, PBEsol, RPBE), 2 runs (71 to 72 atoms): 179 to 1,111 s each on 32 vCPUs (AMD EPYC).", "single points of a free atom or molecule in VASP, in several spin states (r²SCAN, r²SCAN+rVV10, PBEsol, RPBE) (1 atoms): 59 s on 16 vCPUs (AMD EPYC).", "r²SCAN single point in VASP, with Bader's charges by critic2 (72 atoms): 197 s on 32 vCPUs (Intel Xeon)."]}